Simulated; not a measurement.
{"formula": "Ag2Fe2Cl7", "space_group": "P2_1", "property": "magnetic ground state among collinear orders", "method": {"name": "r²SCAN+U+rVV10 (U = 2.5 eV on Fe)", "program": "dft", "known_error": "On oxides and halides with a U in our tests, it told rightly whether a magnet has a net moment or is an antiferromagnet in 158 of 184, missed measured ordered moments by 0.3 μB on average, and gave an order to 10 of 11 that really have none. Its competing phases and elements may have used any of our builds. Put on one zero, their energies agreed within 0.13 meV per atom in nine of ten, but about one magnetic run in fifty ended in another state."}, "notes": ["The moments are spins alone, and a site's is that within a sphere whose radius is about 0.4 of its atom's shortest bond.", "A label such as Fe1 counts that element's sites, in the structure's order.", "In our tests on five chlorides and bromides, the gap in r²SCAN with a U was up to 1.5 eV too narrow.", "With a U, an order of the d orbitals can distort a crystal far more than it really does."], "caution": "Some of these results are doubtful; see the notes after them.", "values": {"magnetic_order": "ferrimagnetic", "kind_of_order_is_decided_in_this_method": false, "net_moment_μB_per_formula_unit": 1.0, "magnetisation_T": 0.044, "site_moments_μB": {"Fe1": -3.5, "Fe2": 3.86, "Cl5": 0.09, "Cl6": -0.03, "Cl7": 0.11, "Cl4": 0.15, "Cl2": 0.14}, "list_of_orders": [{"order": "spins opposed in all of the Fe1–Fe2 pairs at 4.04 Å, all at 4.23 Å, none at 4.88 Å and none at 5.70 Å", "energy_meV_per_magnetic_atom": -28}, {"order": "the ground state's order (spins opposed in all of the Fe1–Fe2 pairs at 4.04 Å, all at 4.23 Å, all at 4.88 Å and all at 5.70 Å)", "energy_meV_per_magnetic_atom": -28}, {"order": "spins opposed in all of the Fe1–Fe2 pairs at 4.04 Å, all at 4.23 Å, all at 4.88 Å and none at 5.70 Å", "energy_meV_per_magnetic_atom": -27}, {"order": "spins opposed in all of the Fe1–Fe2 pairs at 4.04 Å, all at 4.23 Å, none at 4.88 Å and all at 5.70 Å", "energy_meV_per_magnetic_atom": -27}, {"order": "parallel spins", "energy_meV_per_magnetic_atom": 0}]}, "structure": {"cell": {"a": 6.52, "b": 12.198, "c": 6.662, "beta": 96.87}, "sites": [["Ag", "2a", 0.0796, 0, 0.2091], ["Ag", "2a", 0.1666, 0.1947, 0.6824], ["Fe", "2a", 0.3372, 0.4771, 0.343], ["Fe", "2a", 0.3686, 0.7176, 0.9314], ["Cl", "2a", 0.0101, 0.5266, 0.1808], ["Cl", "2a", 0.1153, 0.6959, 0.6859], ["Cl", "2a", 0.2128, 0.3951, 0.6365], ["Cl", "2a", 0.2624, 0.7979, 0.1951], ["Cl", "2a", 0.3553, 0.301, 0.1712], ["Cl", "2a", 0.3886, 0.0648, 0.4687], ["Cl", "2a", 0.4969, 0.5553, 0.0304]], "relaxed_in": "r²SCAN+U+rVV10 (U = 2.5 eV on Fe)", "starting_structure": "a calculated one from the Alexandria database"}, "ground_state": {"method": "r²SCAN+U+rVV10", "program": "dft", "energy_above_hull_meV_per_atom": 63}, "notes_on_the_results": {"notes": ["By their coarse meshes of k-points, the list's energies can be several meV off.", "The crystal's relaxation moved far from the starting structure.", "The crystal's relaxation began in space group P2_1/c with 22 atoms in the primitive cell, and didn't keep that symmetry.", "The magnetic order is undecided, since the lowest states are too close to rank with confidence. One of them has opposed spins and no net moment, and the values are for another. Spins are opposed in all of the Fe1–Fe2 pairs at 4.04 Å and in all at 4.23 Å.", "This is the lowest state found from 37 collinear starts. The list's distances and energies, per Fe, are from rougher runs with fewer k-points, on one structure close to the final one. With the two compared states relaxed and with the full k-points, this state lies 26 meV per Fe below parallel spins. The order that is lowest in the list has no final run to set against this one, so the pattern of the opposed spins is in doubt. The list leaves out further states, from −17.7 up.", "Parallel spins gain 132 meV per Fe by a distortion that changes the crystal's symmetry, to which an opposed order led, and the comparison allows for that.", "The electrons with a U may settle in several states, and this is the lowest that a search found in this cell. The orbitals with a U have less symmetry than the starting structure, and the atoms were free to follow."]}}